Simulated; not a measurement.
{"formula": "C17H16N2", "space_group": "P-1", "property": "point defect", "of": {"defect": "S on N's site", "site": ["N", "2i", 0.1676, 0.8679, 0.1912]}, "method": {"name": "HSE06 supercell at one k-point, with the atoms held where r²SCAN+rVV10 left them after a search in PBEsol, and corrected for its size", "program": "VASP 6.6.1, with our DFT code for the band gap and the permittivities, and pydefect 0.10.1 for the correction"}, "notes": ["Charges from +1 to −1 were calculated, in a supercell of 140 atoms whose images lie 10.4 Å apart. There, at one mean-value k-point, away from Γ, VASP relaxed twelve defect structures with PBEsol, and then, with r²SCAN+rVV10, the best at each charge that the defect held. A relaxation stops, often at its first step in the second functional, once it is predicted to gain under 4 meV more in the first or 8 meV in the second, and that gain is counted. One that runs out of steps may have up to 50 meV left. The size correction (after Kumagai and Oba) uses a static permittivity of 2.7 to 3.6 by axis. Of two sites it is on the one that is lowest at a charge of +1, by 0.39 eV in PBEsol. Its other charges were started only there, and on another site its levels may differ.", "Only the nearest neighbours are listed, so longer bonds may be left out.", "The remaining notes are on the crystal's structure and ground state.", "In a crystal of molecules, the gap in r²SCAN+rVV10 was typically 35 to 45% narrower than by G₀W₀ in our tests."], "caution": "Some of these results are doubtful; see the notes after them.", "values": {"host_band_gap_eV": 3.58, "stable_charges": [1, 0, -1], "transition_levels": [{"charges": "+1/0", "above_valence_band_eV": 0.84, "below_conduction_band_eV": 2.74}, {"charges": "0/-1", "above_valence_band_eV": 3.37, "below_conduction_band_eV": 0.21}]}, "structure": {"cell": {"a": 7.842, "b": 8.358, "c": 9.931, "alpha": 82.32, "beta": 89.11, "gamma": 79.53}, "sites": [["C", "2i", 0.0334, 0.3086, 0.4294], ["C", "2i", 0.0175, 0.754, 0.6836], ["C", "2i", 0.0449, 0.7225, 0.4459], ["C", "2i", 0.1475, 0.848, 0.6713], ["C", "2i", 0.1803, 0.2139, 0.9666], ["C", "2i", 0.1766, 0.8158, 0.4332], ["C", "2i", 0.1972, 0.3761, 0.9703], ["C", "2i", 0.2272, 0.8778, 0.5472], ["C", "2i", 0.2529, 0.9122, 0.0635], ["C", "2i", 0.2574, 0.8536, 0.3002], ["C", "2i", 0.2729, 0.0882, 0.0575], ["C", "2i", 0.3091, 0.4137, 0.0644], ["C", "2i", 0.3867, 0.1259, 0.152], ["C", "2i", 0.4061, 0.289, 0.1527], ["C", "2i", 0.4272, 0.2543, 0.6216], ["C", "2i", 0.4419, 0.8776, 0.3005], ["C", "2i", 0.4367, 0.4236, 0.6601], ["H", "2i", 0.0059, 0.6752, 0.357], ["H", "2i", 0.0454, 0.269, 0.2197], ["H", "2i", 0.0929, 0.1842, 0.8936], ["H", "2i", 0.1351, 0.3816, 0.42], ["H", "2i", 0.1238, 0.4732, 0.8994], ["H", "2i", 0.1869, 0.9009, 0.7569], ["H", "2i", 0.1715, 0.8971, 0.9796], ["H", "2i", 0.3268, 0.9532, 0.5389], ["H", "2i", 0.3223, 0.5402, 0.0673], ["H", "2i", 0.2998, 0.2226, 0.6435], ["H", "2i", 0.3355, 0.5173, 0.6078], ["H", "2i", 0.3805, 0.8334, 0.0564], ["H", "2i", 0.4188, 0.4244, 0.7693], ["H", "2i", 0.4379, 0.542, 0.3667], ["H", "2i", 0.4488, 0.2552, 0.5122], ["H", "2i", 0.4976, 0.3145, 0.2241], ["N", "2i", 0.1676, 0.8679, 0.1912], ["N", "2i", 0.4936, 0.0045, 0.2375]], "relaxed_in": "r²SCAN+rVV10", "starting_structure": "a measured one from the Crystallography Open Database"}, "ground_state": {"method": "r²SCAN+rVV10", "program": "our DFT code", "energy_above_hull_meV_per_atom": 181, "magnetic_order": "none"}, "notes_on_the_results": {"notes": ["VASP then ran HSE06 on three of the defect's structures and on the perfect cell, with the atoms held. Those are the states that were stable in r²SCAN or might become so, and the hybrid hasn't tested any other charge. The valence-band top is the perfect cell's highest level, moved by r²SCAN's step from its k-point to the true top, and the gap of 3.6 eV is HSE06's by our DFT code.", "As the Fermi level rises through the gap, the defect's charge goes from +1 to 0, then −1. (+1/0) lies 0.84 eV above the valence-band top and 2.74 eV below the conduction-band bottom. (0/−1) lies 3.37 eV above the valence-band top and 0.21 eV below the conduction-band bottom.", "Counting from the valence-band top, the study from r²SCAN+rVV10's energies, in the same gap, has (+1/0) at 0.85 eV; (0/−1) at 3.25 eV.", "At a charge of +1, it has 2 C at 1.66 to 1.80 Å, where N had 2 C at 1.28 to 1.46 Å, and lies 0.3 Å off the site. At a charge of 0, with one unpaired electron and 45% of the atoms' spin on one C and one N, it has 2 C at 1.72 to 1.81 Å, where N had 2 C at 1.28 to 1.46 Å, and lies 0.3 Å off the site. At a charge of −1, it has 2 C at 1.77 to 1.80 Å, where N had 2 C at 1.28 to 1.46 Å, and lies 0.4 Å off the site.", "HSE06 often makes so wide a gap too narrow, by a few tenths of an eV or, in the widest, by over 2 eV, so levels may lie further from one edge or both than is given, and one just inside the true gap may be missed.", "The remaining notes are on the crystal's structure and ground state.", "Its volume ends 7% smaller than in the measured structure from which it began. The calculation leaves out thermal and zero-point expansion."], "on_the_method": {"known_error": "Twenty donors' levels were 0.13 eV from measured ones on average, but the eight deeper than 0.1 eV were 0.3 off and the worst 1.2."}}, "run_times": {"this_property": ["Our DFT code, r²SCAN single point, 2 runs (70 atoms): 6 s (18 k-points) and 14 s (64 k-points) on 16 vCPUs (AMD EPYC).", "Our DFT code, r²SCAN single point with band energies, 3 runs (70 atoms): from 12 s (18 k-points, bands at 44 k-points) to 29 s (40 k-points, bands at 4 k-points) on 16 vCPUs, summing to 58 s.", "Our DFT code, HSE06 single point with band energies (70 atoms, 18 k-points, bands at 2 k-points): 5.7 min on 32 vCPUs (Intel Xeon).", "Our DFT code, r²SCAN DFPT Γ-point phonons, permittivity and Born charges with their ground state (70 atoms, 32 k-points, further k-points of its own for the field's response): 5.3 min on 16 vCPUs (Intel Xeon).", "pydefect, finite-size charge corrections, 13 runs: 2 to 3 s each on 4 vCPUs, summing to 29 s.", "Its runs, timed or not, include those on the perfect crystal, and the semilocal search for the defect's structures."]}}